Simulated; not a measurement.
{"formula": "TeSO4", "space_group": "Cc", "property": "lattice thermal conductivity", "of": {"temperature_K": 600}, "method": {"name": "the phonons' Boltzmann equation with three-phonon, four-phonon and isotope scattering, and wave-like tunnelling between branches, on forces from r²SCAN", "program": "The DFT code, phono3py 4.13 and FourPhonon 1.3, with our own scripts for the force constants", "known_error": "In our tests near 300 K, some in PBEsol, crystals that were too anharmonic for this method or had imaginary modes came out at 0.3 to 4 times the measured value."}, "notes": ["The crystal is taken as perfectly ordered, and any mixing of its elements on one kind of site, as in a solid solution, would usually lower the conductivity, and greatly if their masses differ widely.", "An element's sites are numbered in the order in which the structure lists them.", "Wavevectors q are in the reciprocal axes of the conventional cell.", "The values leave out spin–orbit coupling.", "The remaining notes are on the crystal's structure and ground state.", "The gap in r²SCAN is typically 20 to 30% too narrow, by our tests.", "With spin–orbit coupling a gap in r²SCAN is usually too narrow, so it needn't be nearer the real one than the gap without."], "caution": "Some of these results are doubtful; see the notes after them.", "values": {"conductivity_W_per_m_K": null}, "structure": {"cell": {"a": 7.761, "b": 12.311, "c": 4.414, "beta": 120.8}, "sites": [["Te", "4a", 0, 0.1126, 0], ["S", "4a", 0.0228, 0.3736, 0.2621], ["O", "4a", -0.0015, 0.2534, 0.3208], ["O", "4a", 0.2083, 0.368, 0.1815], ["O", "4a", 0.3569, 0.0963, 0.401], ["O", "4a", 0.4788, 0.451, 0.8715]], "relaxed_in": "r²SCAN", "starting_structure": "a calculated one from the Alexandria database"}, "ground_state": {"method": "r²SCAN", "program": "dft", "energy_above_hull_meV_per_atom": 90, "magnetic_order": "none"}, "notes_on_the_results": {"notes": ["The conductivity isn't settled, since the calculation gives its phonons a mean width of 21.9% of their frequencies, counting none as over 100%, which is too wide for the method, whose limit is 8%. That width may be the method's error, since the crystal has stiff bonds, with phonons up to 1078 cm⁻¹, and where such bonds swing, as in a molecular ion, this method can overstate four-phonon scattering. Without four-phonon scattering, whose calculated rates are unsure once they are so high, the mean width would be 6.3%. The fitted force constants give no imaginary phonon.", "The solution itself came to 0.95 W/(m K), as a mean over directions. That and the figures below may be far off, and count as no values. In our tests, crystals that were too anharmonic mostly came out at 0.4 to 0.9 times their measured conductivities, but CuI at 4 times. The force constants were fitted to the forces in 142 randomly displaced supercells, with Born charges found by perturbation theory with r²SCAN.", "By direction, the solution came to 0.95 W/(m K) along a, 0.92 along b and 0.73 along c, and its principal values are 0.69, 0.92 and 1.23. The lowest lies 15° from c.", "The heat capacity is 2.48 MJ/(m³ K). In displacements as large as classical thermal motion's, the cubic forces are 20% of the harmonic ones. The strongest bonds set that figure, which says little of a loosely held atom. Over all the modes, most of which carry little heat, the phonons' widths are on average 21.9% of their frequencies, and would be 6.3% without four-phonon scattering. Four-phonon collisions make 50% of the scattering of those that carry the heat.", "Half of the heat is carried by phonons below 47 cm⁻¹, and nine tenths below 609, in a spectrum that reaches 1078 and whose widest gap runs from 775 to 915. Half is carried by free paths of over 1.6 nm, in modes that hold 1.2% of the heat capacity. Half is carried by phonons that are faster than 2.2 km/s, and half by those that live longer than 0.74 ps. These medians follow whichever modes still carry the heat, so more scattering can raise them.", "By frequency, in steps of 100 cm⁻¹ from zero, the shares of the heat are 63, 7, 8, 4, 7, 1, 4 and 5%, with 2% above 800. By branch, counted from the lowest at each wavevector, the first 6 carry 22, 26, 12, 1, 1 and 1%, and the other 30 together 37%.", "These are the 8 modes with the largest shares of the heat on this mesh of 770 wavevectors, each with its number of equivalent wavevectors, its frequency, speed and lifetime, and their joint share: branch 1 at q = (1/7, 1/5, −1/11), ×4, 18 cm⁻¹, 2.4 km/s, 5.7 ps, 2.3%; branch 2 at q = (0, 1/5, 1/11), ×4, 29 cm⁻¹, 3.6 km/s, 2.5 ps, 2.3%; branch 2 at q = (1/7, 1/5, −1/11), ×4, 23 cm⁻¹, 3.4 km/s, 2.9 ps, 2.3%; branch 2 at q = (1/7, 0, −1/11), ×2, 21 cm⁻¹, 2.8 km/s, 6.5 ps, 2.1%; branch 3 at q = (1/7, 1/5, −1/11), ×4, 36 cm⁻¹, 3.7 km/s, 2.0 ps, 2.0%; branch 2 at q = (0, 0, 1/11), ×2, 23 cm⁻¹, 2.8 km/s, 4.9 ps, 1.6%; branch 2 at q = (0, 1/5, 0), ×2, 15 cm⁻¹, 2.7 km/s, 7.3 ps, 1.6%; branch 1 at q = (0, 0, 1/11), ×2, 17 cm⁻¹, 2.2 km/s, 7.7 ps, 1.6%. The modes nearest Γ also stand for the longer waves that the mesh misses, so their shares, and those of the lowest frequencies, depend on the mesh. The four-phonon rates are sampled at random, so the lifetime and share of a mode that is scattered mostly that way can be far off.", "It would be 49% higher without four-phonon scattering, the same with one isotope of each element, and the same by relaxation times, which treat every collision as resisting the flow. Tunnelling between modes gives 71% of it, or 0.67 W/(m K), which is left out of the shares of the heat above. Our own correction for the longest sound waves, which phono3py's mesh samples poorly, gives 3% of the conductivity. In grains of 100 nm, whose walls scatter every phonon, it is 0.94 W/(m K), or 99% as much. That includes 0.67 W/(m K) of tunnelling, which was calculated again with the walls' scattering added to the modes' widths. Of the heat in those grains, tunnelling aside, half is carried below 49 cm⁻¹ and nine tenths below 620, and the lowest three branches carry 59%. With tunnelling, the conductivity within such a grain is 0.94 W/(m K) along a, 0.91 along b and 0.71 along c. Tunnelling isn't calculated again for the mean values without four-phonon scattering and with one isotope of each element, but is held at 0.67 W/(m K).", "By the fitted force constants, the lowest optical mode at Γ is 80 cm⁻¹, with 69% of its kinetic energy on O (55% on O3), 20% on S and 11% on Te; and the lowest mode of the waves that double the cell, at q = (1/2, 1/2, 0), is 34 cm⁻¹, moving the atoms mostly along c, with 62% of its kinetic energy on Te and 31% on O (13% on O3). Under 40 cm⁻¹ the fit can be off by tens of cm⁻¹, and can hide a weak instability. A mode can be low because its atoms are heavy, so these shares needn't show which atom is held most loosely.", "At 600 K its phonons are strongly damped. Heat then also shifts their frequencies, which is left out, and can change the value by a third or more. The widths and the four-phonon share may be too high, and the conductivity too low, since the crystal has stiff bonds, with phonons up to 1078 cm⁻¹, and where such bonds swing, as in a molecular ion, this method can overstate four-phonon scattering.", "A separate calculation of its harmonic spectrum, by frozen waves, found no imaginary mode at its own wavevectors."]}, "run_times": {"this_property": ["Drawing of randomly displaced supercells: 2 s on 4 vCPUs (Intel Xeon).", "r²SCAN single point, 112 runs: from 7 s (36 atoms, 3 k-points) to 30 s (60 atoms, 4 k-points) on 4 vCPUs, summing to 33 min.", "r²SCAN single point, 34 runs: from 6 s (48 atoms, 2×2×2 k-mesh) to 13 s (60 atoms, 9 k-points) on 16 vCPUs (AMD EPYC), summing to 4.5 min.", "r²SCAN DFPT permittivity and Born charges with their ground state (12 atoms, 54 k-points, further k-points of its own for the field's response): 38 s on 4 vCPUs (AMD EPYC 9R45).", "phono3py and FourPhonon, phonon Boltzmann transport with three-phonon scattering and randomly sampled four-phonon processes, after a fit of force constants to given forces (12 atoms, 770 three-phonon q-points): 7.3 min on 16 vCPUs (AMD EPYC).", "Together these used 5.4 vCPU-hours."]}}